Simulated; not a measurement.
{"material": "amorphous Si₅₉Al₄₁ oxynitride with 38% N", "family": "silicate glasses and oxynitrides", "design": {"base": "Si", "second": "Al", "second_percent": 41, "third": null, "third_percent": 0, "fourth": null, "fourth_percent": 0, "nitrogen": 38}, "nominal_atomic_percent": {"Al": 16.35, "N": 22.85, "O": 37.28, "Si": 23.52}, "method": "One cell of this glass, which learned potentials quenched from the melt and DFT then relaxed. One cell's values scatter about the glass's. Springs kept the hot anions from pairing. So fast a quench leaves more disorder than a real glass has, and the composition may really crystallise or unmix. VASP then calculated the cells in r²SCAN+rVV10 at one k-point, without spin. A cell counts as relaxed if no force is over 0.15 eV/Å. A learned potential proposes how the ions follow a strain or a field, and directions in which it slides are pinned. That can leave one cell's modulus a fifth too high. The moduli are Voigt's averages, an upper bound. Neighbours are counted within 1.32 times the cation's usual distance to its three nearest anions, and their means are over the cations. The mean bond length averages each kind of bond's median. The formation energy is from the elements' crystals and molecules, whose runs had their own cutoff and k-meshes, with no correction. The electrons' responses are plain r²SCAN's. The spectrum is of independent electrons on a finer mesh, with the empty bands raised by HSE06's shift. Tauc's line is fitted where α is 30,000 to 200,000 per cm, and no gap is given where it ends well below the cells' lowest transitions. The index is at 633 nm, from ε∞ in a finite field, with that spectrum's dispersion.", "check_against_measurements": {"summary": "Against measurements on dense films and bulk glasses of oxides and oxynitrides, this method's mean error, and its root-mean-square error in a change, were: density 1% low and 5% (45 cases); Young's modulus 18% low and 21% (29 cases); index 1% high and 3% (34 cases); dielectric constant κ 3% low and 37% (76 cases); Tauc gap 13% low and 23% (31 cases, and 1 with no value). Over amorphous materials of all sorts, they were 1% high and 2% for 50 bond lengths, and 1% high and 13% for 53 coordination numbers. No formation energy or thermal conductivity was compared.", "properties": {"density": {"bar": "met", "least_change_taken_as_resolved": "12%"}, "Young's modulus": {"bar": "missed, with an error in a change of 21% (23% among films), against a bar of 11% and 64% for predicting no change", "least_change_taken_as_resolved": "26%"}, "refractive index": {"bar": "missed, with an error in a change of 4.1% among films, against a bar of 3.5% and 19% for predicting no change", "least_change_taken_as_resolved": "7%"}, "dielectric constant κ": {"bar": "missed, with an error in a change of 37% (45% among films), against a bar of 15% and 90% for predicting no change", "least_change_taken_as_resolved": "45%"}, "Tauc gap": {"bar": "missed, with an error in a change of 23%, against a bar of 9% and 39% for predicting no change", "least_change_taken_as_resolved": "26%"}, "mean bond length": {"bar": "missed, with an error in a change of 2.7% among films, against a bar of 2% and 22% for predicting no change", "least_change_taken_as_resolved": "4%"}, "mean coordination number": {"bar": "missed, with an error in a change of 13% (15% among films), against a bar of 10% and 69% for predicting no change", "least_change_taken_as_resolved": "17%"}}}, "atoms_in_the_cell": {"Al": 16, "N": 22, "O": 37, "Si": 23}, "density_g_per_cm3": 2.921, "youngs_modulus_gpa": 155.407, "mean_coordination": 4.179, "mean_bond_length_angstrom": 1.75, "formation_energy_ev_per_atom": -2.285, "static_dielectric_constant": 8.151, "refractive_index": 1.766, "tauc_gap_ev": 5.28, "bulk_modulus_gpa": 112.656, "shear_modulus_gpa": 61.18, "electronic_dielectric_constant": 3.06, "hse06_gap_between_levels_at_gamma_ev": 4.53, "failures": [], "structure_from_the_learned_potential": {"cubic_cell_side_angstrom": 10.407, "positions_angstrom": {"Al": [[0.526, 3.684, 6.19], [7.926, 2.763, 5.452], [9.747, 10.384, 7.991], [5.763, 0.93, 3.081], [1.751, 3.858, 3.858], [4.334, 9.729, 6.733], [3.565, 8.544, 9.45], [1.15, 9.55, 10.079], [4.029, 6.627, 1.549], [3.275, 1.383, 0.42], [2.119, 0.302, 7.747], [3.486, 2.287, 5.484], [6.567, 8.315, 5.922], [8.195, 2.551, 1.378], [10.284, 0.082, 2.504], [7.88, 2.821, 8.573]], "N": [[5.933, 2.043, 8.223], [5.348, 5.736, 0.671], [1.849, 2.55, 0.132], [7.091, 2.114, 2.834], [8.386, 1.208, 7.883], [10.104, 6.991, 0.504], [1.101, 5.122, 9.364], [5.2, 7.671, 8.892], [4.221, 0.544, 1.817], [9.962, 7.406, 5.464], [6.157, 9.693, 7.297], [9.011, 9.031, 2.219], [9.451, 6.696, 8.371], [10.082, 10.372, 4.363], [5.727, 10.195, 10.064], [1.656, 1.113, 2.522], [6.201, 9.57, 2.507], [7.675, 8.661, 4.565], [7.821, 4.365, 1.673], [1.63, 2.45, 5.11], [4.179, 6.729, 3.402], [5.693, 4.97, 8.222]], "O": [[9.857, 4.996, 6.873], [4.179, 8.325, 0.879], [0.889, 9.267, 1.435], [4.733, 2.309, 0.086], [5.481, 5.591, 5.508], [5.565, 4.437, 3.135], [8.928, 9.274, 6.776], [6.827, 1.38, 5.615], [9.663, 2.449, 5.619], [4.728, 8.492, 5.474], [0.911, 5.079, 4.856], [7.798, 4.164, 4.453], [0.91, 3.767, 2.383], [7.412, 2.103, 10.279], [3.468, 0.881, 6.682], [3.08, 9.136, 7.769], [0.733, 0.356, 6.627], [9.032, 3.948, 9.201], [7.455, 6.243, 10.026], [0.847, 0.514, 8.944], [3.402, 4.183, 4.281], [2.904, 10.243, 9.972], [7.715, 8.586, 9.42], [3.427, 3.625, 8.728], [9.81, 1.708, 1.542], [1.091, 3.149, 7.781], [7.255, 7.008, 2.26], [2.416, 6.126, 1.114], [7.463, 6.601, 6.575], [0.605, 7.142, 3.068], [7.472, 3.83, 6.875], [9.971, 9.096, 9.346], [2.988, 9.347, 3.72], [2.26, 7.342, 5.157], [4.166, 1.27, 4.14], [4.55, 3.31, 6.399], [1.928, 7.853, 9.701]], "Si": [[6.895, 0.901, 7.169], [9.088, 7.726, 9.639], [9.976, 5.084, 8.617], [6.499, 5.173, 6.711], [5.121, 9.628, 1.223], [4.828, 3.446, 7.97], [6.262, 8.994, 8.943], [9.232, 9.056, 5.191], [0.982, 2.386, 1.573], [1.32, 6.459, 0.002], [3.547, 7.955, 4.362], [9.197, 6.596, 6.725], [7.512, 8.538, 2.855], [1.865, 3.576, 9.168], [10.272, 7.982, 1.869], [3.094, 0.437, 3.071], [5.799, 6.159, 9.495], [4.628, 5.251, 4.136], [0.381, 1.217, 5.291], [0.846, 6.727, 4.612], [5.932, 1.495, 9.868], [7.043, 3.807, 3.079], [7.027, 5.779, 1.18]]}}, "structure_relaxed_by_dft": {"cubic_cell_side_angstrom": 10.399, "positions_angstrom": {"Al": [[0.524, 3.682, 6.18], [7.919, 2.77, 5.452], [9.745, 10.367, 7.983], [5.755, 0.93, 3.084], [1.749, 3.856, 3.853], [4.33, 9.728, 6.72], [3.559, 8.533, 9.435], [1.151, 9.539, 10.069], [4.027, 6.613, 1.548], [3.275, 1.38, 0.404], [2.118, 0.306, 7.734], [3.491, 2.3, 5.475], [6.561, 8.293, 5.921], [8.186, 2.554, 1.379], [10.264, 0.078, 2.499], [7.887, 2.808, 8.572]], "N": [[5.935, 2.039, 8.22], [5.349, 5.727, 0.665], [1.846, 2.544, 0.135], [7.08, 2.121, 2.828], [8.388, 1.2, 7.87], [10.097, 6.981, 0.509], [1.105, 5.117, 9.353], [5.192, 7.664, 8.883], [4.213, 0.547, 1.811], [9.949, 7.394, 5.449], [6.153, 9.68, 7.287], [8.998, 9.02, 2.218], [9.45, 6.69, 8.364], [10.066, 10.361, 4.357], [5.717, 10.185, 10.056], [1.64, 1.108, 2.531], [6.187, 9.567, 2.514], [7.665, 8.651, 4.566], [7.827, 4.37, 1.675], [1.631, 2.444, 5.102], [4.172, 6.726, 3.4], [5.684, 4.97, 8.211]], "O": [[9.851, 4.993, 6.861], [4.179, 8.31, 0.88], [0.881, 9.268, 1.428], [4.729, 2.313, 0.086], [5.473, 5.599, 5.507], [5.558, 4.452, 3.121], [8.932, 9.248, 6.78], [6.819, 1.385, 5.61], [9.653, 2.453, 5.594], [4.724, 8.483, 5.468], [0.917, 5.078, 4.854], [7.769, 4.179, 4.463], [0.89, 3.758, 2.388], [7.41, 2.098, 10.271], [3.47, 0.895, 6.68], [3.077, 9.136, 7.759], [0.735, 0.355, 6.62], [9.026, 3.943, 9.198], [7.457, 6.248, 10.014], [0.853, 0.515, 8.938], [3.403, 4.17, 4.285], [2.903, 10.221, 9.971], [7.707, 8.583, 9.413], [3.424, 3.614, 8.716], [9.796, 1.7, 1.534], [1.083, 3.149, 7.771], [7.235, 7.009, 2.259], [2.417, 6.107, 1.114], [7.453, 6.601, 6.58], [0.629, 7.145, 3.062], [7.471, 3.823, 6.882], [9.963, 9.087, 9.34], [2.982, 9.339, 3.711], [2.262, 7.339, 5.169], [4.166, 1.267, 4.138], [4.565, 3.309, 6.39], [1.927, 7.837, 9.69]], "Si": [[6.898, 0.896, 7.162], [9.078, 7.715, 9.636], [9.972, 5.075, 8.602], [6.497, 5.162, 6.703], [5.114, 9.621, 1.223], [4.831, 3.441, 7.966], [6.254, 8.987, 8.935], [9.223, 9.045, 5.186], [0.976, 2.377, 1.573], [1.316, 6.447, 0.007], [3.542, 7.951, 4.359], [9.193, 6.6, 6.722], [7.5, 8.538, 2.861], [1.861, 3.567, 9.16], [10.264, 7.976, 1.873], [3.088, 0.442, 3.064], [5.796, 6.155, 9.483], [4.622, 5.252, 4.136], [0.378, 1.213, 5.281], [0.849, 6.725, 4.611], [5.929, 1.494, 9.862], [7.036, 3.813, 3.075], [7.027, 5.776, 1.182]]}}, "run_times": ["melt and quench on the learned potential PET-MAD-S 1.6 (with VASP's single points, to correct its pressure), 6 runs (98 to 103 atoms): 3,470 to 6,660 s each on 4 vCPUs (AMD EPYC, Intel Xeon).", "r²SCAN+rVV10 relaxation in VASP, 6 runs (98 to 103 atoms): 245 to 435 s each on 16 vCPUs (AMD EPYC, Intel Xeon).", "r²SCAN response to a field in VASP, 4 runs (98 to 103 atoms): 408 to 791 s each on 16 vCPUs (AMD EPYC, Intel Xeon).", "r²SCAN+rVV10 force constants in VASP, 4 runs (98 to 103 atoms): 417 to 1,457 s each on 16 vCPUs (AMD EPYC).", "r²SCAN+rVV10 elastic constants in VASP, 6 runs (98 to 103 atoms): 491 to 799 s each on 16 vCPUs (AMD EPYC, Intel Xeon).", "HSE06 levels in VASP, 4 runs (98 to 103 atoms): 89 to 153 s each on 16 vCPUs (AMD EPYC, Intel Xeon).", "r²SCAN optical spectrum in VASP, 4 runs (98 to 103 atoms): 391 to 631 s each on 16 vCPUs (AMD EPYC, Intel Xeon)."]}